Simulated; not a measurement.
{"formula": "Sm2SnS5", "space_group": "Pbam", "property": "electric field gradients and quadrupole couplings", "method": {"name": "r²SCAN", "program": "our DFT code", "known_error": "In our tests on 74 crystals, 83 quadrupole couplings of various elements lay typically 10% from the measured ones, and within 25% four times in five, though small ones can be far off."}, "notes": ["The gradients are for atoms at rest. Vzz is the tensor's principal value of largest size. A coupling is the size of eQVzz/h, for the isotope's tabulated quadrupole moment Q (Stone, IAEA, INDC(NDS)-0833, 2021). A site's number counts its element's sites in the structure's order.", "Spin–orbit coupling is left out, which can move the gradients at and beside Sn. In our tests it moved some heavy elements' by next to nothing, and Bi's in Bi₂Se₃ by over half.", "Any hyperfine field from the 4f moments of Sm is left out.", "The remaining notes are on the crystal's structure and ground state.", "Sm is calculated as trivalent, with its 4f electrons held in the core, so their moment and levels are left out. Its PAW file is pslibrary's, regenerated with an added f projector that was set by agreement with VASP.", "Sm's empty 4f level may really lie below the conduction band, and narrow the gap.", "The ground state's values with spin–orbit coupling are our DFT code's without it, plus the changes that VASP finds in r²SCAN, since our DFT code can't add it with our PAW files that hold 4f electrons in the core."], "caution": "The crystal's structure or ground state is in some doubt; see the notes after the results.", "values": {"sites": {"Sm": {"Vzz_1e21_V_per_m2": null}, "Sn": {"Vzz_1e21_V_per_m2": 2.94, "asymmetry": 0.69}, "S1": {"Vzz_1e21_V_per_m2": -6.0, "asymmetry": 0.3, "Vzz_axis": "along a", "isotope": "33S", "quadrupole_coupling_size_MHz": 10.1, "highest_NQR_line_MHz": 5.11}, "S2": {"Vzz_1e21_V_per_m2": -9.75, "asymmetry": 0.73, "Vzz_axis": "at 84° to its shortest bond (to Sn)", "isotope": "33S", "quadrupole_coupling_size_MHz": 16.4, "highest_NQR_line_MHz": 8.89}, "S3": {"Vzz_1e21_V_per_m2": 5.91, "asymmetry": 0.26, "Vzz_axis": "towards a neighbouring Sn", "isotope": "33S", "quadrupole_coupling_size_MHz": 9.91, "highest_NQR_line_MHz": 5.01}}}, "structure": {"cell": {"a": 7.835, "b": 11.414, "c": 3.867}, "sites": [["Sm", "4g", 0.0356, 0.327, 0], ["Sn", "2b", 0, 0, 0.5], ["S", "2d", 0, 0.5, 0.5], ["S", "4g", 0.1711, 0.0912, 0], ["S", "4h", 0.1709, 0.8057, 0.5]], "relaxed_in": "r²SCAN", "starting_structure": "a calculated one from the Materials Project"}, "ground_state": {"method": "r²SCAN", "program": "our DFT code", "energy_above_hull_meV_per_atom": 0, "magnetic_order_without_4f_moments": "none"}, "notes_on_the_results": {"notes": ["In 10²¹ V/m², Vzz comes out as +9.62 (asymmetry 0.58) at Sm. That isn't given as a value, since the 4f electrons are frozen as a round shell, which leaves out their own gradient.", "By Löwdin's projections, S1's p orbital along the axis of Vzz holds 1.71 electrons, and the two across it 1.53 each on average; S2's p orbital along the axis of Vzz holds 1.71 electrons, and the two across it 1.47 each on average; S3's p orbital along the axis of Vzz holds 1.47 electrons, and the two across it 1.63 each on average. These counts move charge from anions to cations, so they compare only between sites with like neighbours, and to about 0.03 electron. In our tests such counts followed large changes of a gradient, but not always those of about 10%.", "The remaining notes are on the crystal's structure and ground state.", "The ground state's band edges weren't searched for again with spin–orbit coupling, so its gap with that may be too wide.", "In r²SCAN, a gap as narrow as this crystal's is often half the real one, or less."]}, "run_times": {"this_property": ["Our DFT code, r²SCAN single point with electric field gradients (16 atoms, 120 k-points): 17 s on 4 vCPUs (AMD EPYC).", "Our DFT code, r²SCAN single point (16 atoms, 120 k-points): 26 s on 4 vCPUs (AMD EPYC).", "Together these used 2.9 vCPU-minutes."]}}